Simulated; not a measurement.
{"formula": "Co4Ni15Ir", "space_group": "P4/mmm", "property": "Bader charges", "method": {"name": "r²SCAN, with Bader's analysis of the density", "program": "our DFT code", "known_error": "In our tests on over 100 crystals, our DFT code's and VASP's mean charges of an element differed by 0.01 e in the median, and by about 0.3 e at most, in perchlorates, where our DFT code's match a calculation with all the electrons."}, "notes": ["Sites are numbered by element in the order of the structure's list, and are given only where an element's atoms differ by 0.05 e or more.", "A Bader charge is not an oxidation state: in a salt it's usually smaller, and in an alloy it also counts how the atoms share the space.", "Our own script averages the atoms' charges, and gives any maximum of the density on a bond between two like atoms of a non-metal or metalloid to those atoms.", "Electrons between the atoms, as in an electride, count as an atom's unless the density has a maximum there.", "The values leave out spin–orbit coupling.", "The remaining notes are on the crystal's structure and ground state.", "r²SCAN puts the magnetic metals Cr, Fe and Co too low in energy beside many of their compounds, so one that has been made can seem unstable, most of all where that element is among its competing phases.", "The magnetic orders were compared without spin–orbit coupling, which is strong on Ir, and can change which is lowest.", "r²SCAN can give a metal moments that are too large, or that the real one lacks, and can choose the wrong order."], "values": {"mean_charges_e": {"Co": 0.23, "Ni": -0.03, "Ir": -0.54}, "charges_of_unlike_sites_e": {"Ni1": 0.17, "Ni2": -0.07, "Ni3": -0.07, "Ni4": -0.09, "Ni5": 0.05, "Ni6": -0.07}, "mean_basin_volumes_Å3": {"Co": 10.4, "Ni": 10.6, "Ir": 16.0}}, "structure": {"cell": {"a": 3.556, "c": 17.154}, "sites": [["Co", "2g", 0, 0, 0.2053], ["Co", "2g", 0, 0, 0.4015], ["Ni", "1c", 0.5, 0.5, 0], ["Ni", "2e", 0, 0.5, 0.5], ["Ni", "2h", 0.5, 0.5, 0.2043], ["Ni", "2h", 0.5, 0.5, 0.4017], ["Ni", "4i", 0, 0.5, 0.1063], ["Ni", "4i", 0, 0.5, 0.3031], ["Ir", "1a", 0, 0, 0]], "relaxed_in": "r²SCAN", "starting_structure": "a calculated one from the Alexandria database"}, "ground_state": {"method": "r²SCAN", "program": "our DFT code", "energy_above_hull_meV_per_atom": 30, "magnetic_order": "ferromagnetic"}, "run_times": {"this_property": ["Our DFT code, r²SCAN single point with Bader charges (20 atoms, 968 k-points, spin-polarised): 7.0 min on 16 vCPUs (Intel Xeon)."]}}